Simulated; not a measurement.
{"material": "amorphous SiO₂/largely crystalline HfO₂ with an oxide layer of Sc, at 3.6×10¹⁴ cations/cm²", "family": "thinner and thicker dipole layers between amorphous silica and largely crystalline hafnia", "design": {"dopant": "Sc", "codopant": null, "share": 50, "cations": 4}, "added_cations_1e14_per_cm2": {"Sc": 3.63}, "method": "Learned potentials made this structure. NEP89 quenched the two films, and PET-MAD relaxed them, and then, with every mass set to 25 u, melted the middle of the stack at 5000 K, held it at 3200 K for 4.5 ps, cooled it to 1400 K in 9 ps and then to 100 K, and relaxed it. r²SCAN at 500 eV (PAW, Γ point, dipole correction) then relaxed it for up to 12 steps, towards 0.12 eV/Å. Atoms tagged 0 stayed where the potentials put them, and those tagged 2 moved as one body. The undoped stacks' and crystalline oxides' values were calculated beforehand in the DFT code, with the same PAW files. A threshold shift is the vacuum step of a blank, which is the same stack with a layer of HfO₂, less this stack's. The blank's layer has as many cations as this one. What HSE06 adds to the blank is taken from a blank with eight. No cell was tested for whether bonds still join the silica to the hafnia.", "check_against_measurements": "At this dose the method failed its check. With La, Al and Y, mean shifts from the blank were 0.165 V off, where predicting no shift gives 0.166, though the three came out in the measured order. From the stack with no layer, which wasn't the check's zero, they were 0.05 V off. The measured values were interpolated or scaled from other doses, and the other elements and quantities are unchecked at this one. Measured with Sc alone, in other stacks: −0.05 V for a whole film of its oxide, with fixed charge taken out (Adachi et al., ECS Transactions 11(4), 157, 2007).", "limits": "There is no silicon channel, gate metal or fixed charge, and the layer was put at the interface by hand. The potentials have no explicit long-range electrostatics. PET-MAD's energies favour large dipoles more than r²SCAN's do, so it probably exaggerates differences between layers. The slab's free faces can set its gap. The melt's height is fixed by an assumed volume for each oxide, which the added thickness mostly repeats.", "note": "This is one small glass. Its step scatters from glass to glass by 0.6 to 1.2 V, depending on the layer, so only the mean of many is a prediction. A state's shares are as the DFT code divides it among the atoms, and another division would give other shares.", "zero_of_the_shifts": "The blank only adds HfO₂ to HfO₂, which should shift nothing, yet its vacuum step lies 0.21 ± 0.05 V from that of the stack with no layer, for an unknown cause. So the zero of these shifts is unsure by about that much, and those from the blank were mostly more negative than the measured ones. This layer's mean shift is negative from the blank and positive from the stack with no layer, so the calculation doesn't show which way it moves a threshold.", "threshold_shift_of_all_cells_V": {"mean": -0.007, "standard_error": 0.067, "cells": 128, "mean_from_the_stack_with_no_layer": 0.206}, "r2SCAN": {"vacuum_step_hafnia_less_silica_eV": -1.804, "slab_gap_eV": 4.145, "highest_filled_state_shares": {"O": 0.94, "Si": 0.03, "Hf": 0.01, "Sc": 0.02}, "lowest_empty_state_shares": {"O": 0.4, "Si": 0.0, "Hf": 0.6, "Sc": 0.0}, "threshold_shift_V": 0.845, "largest_force_left_eV_per_angstrom": 0.068, "dopants": {"Sc": {"effective_coordination_number": 4.02, "oxygen_bond_angstrom": 2.048, "share_of_its_oxygens_on_Si": 0.33, "share_of_its_oxygens_on_Hf": 0.58}}, "Si_O_Si_bridges": 45, "oxygens_on_one_Si": 6, "O_O_bonds": 0}, "structure_from_the_learned_potentials": {"cell_angstrom": [10.5, 10.5, 28.0], "elements": "O O O Si O O Si Si O O O O O O Si O O Si Si O O O Si O O Si Si Si Si O O O Si Si O O O O O O O O O Si O Si O O O O O O Si Si Si O Si O Si O Si O O Si O Si Si O O O O O O O Hf O O O Hf O O O Hf O O O O Hf Hf Hf O Hf Hf Hf O Hf Hf O Hf O Hf Hf O O O Hf Hf O O O O O Hf O O O Hf O O O Hf Hf O Hf O Hf Hf O O O O O O O O O Hf O O O O O O O O O O Sc O Sc Sc O O Sc", "tags": "0010101110110011100001100000111101010111100011001100110001111111000011002121222112111212221121211121112122122111121222122221211111122211222212121111111111", "positions_angstrom": [[1.993, 1.491, 9.055], [4.124, 2.274, 7.658], [2.26, 8.763, 12.509], [9.264, 4.665, 6.134], [8.583, 8.906, 10.302], [5.684, 2.677, 5.627], [4.786, 9.987, 9.702], [3.693, 4.097, 11.354], [8.155, 0.984, 10.415], [8.797, 4.752, 7.688], [7.902, 0.151, 12.929], [0.883, 5.77, 9.92], [2.145, 7.383, 8.118], [10.11, 0.345, 8.81], [6.433, 5.44, 10.601], [10.384, 9.336, 12.836], [3.462, 3.677, 9.823], [0.971, 0.713, 8.048], [4.201, 2.12, 6.052], [4.209, 0.537, 5.69], [8.827, 8.846, 6.144], [3.777, 2.69, 12.186], [8.679, 10.306, 9.432], [0.707, 1.694, 6.765], [6.186, 9.282, 6.123], [2.077, 8.446, 6.886], [9.853, 7.606, 6.453], [4.667, 9.713, 6.511], [4.641, 1.356, 11.799], [4.609, 7.702, 12.601], [7.711, 5.062, 11.551], [6.558, 4.588, 9.236], [0.854, 7.152, 9.083], [8.861, 3.915, 11.449], [7.365, 2.613, 7.758], [5.08, 4.993, 11.426], [4.688, 10.034, 8.1], [3.69, 9.031, 10.408], [0.453, 6.794, 12.383], [0.796, 8.296, 10.304], [4.296, 10.461, 12.583], [10.065, 7.369, 8.08], [2.804, 2.816, 5.479], [7.881, 3.848, 8.675], [4.509, 1.017, 10.209], [7.685, 1.331, 11.928], [1.689, 9.894, 7.49], [1.978, 3.761, 7.756], [10.338, 4.358, 11.879], [6.575, 6.994, 10.224], [3.549, 8.567, 6.21], [7.71, 10.076, 8.147], [3.786, 8.94, 12.055], [0.945, 5.467, 11.531], [2.926, 2.761, 8.625], [8.186, 3.61, 5.461], [1.425, 3.113, 6.371], [6.157, 9.524, 10.459], [10.23, 9.566, 14.475], [0.035, 0.567, 15.056], [7.178, 8.336, 10.978], [8.452, 2.705, 12.445], [8.77, 8.881, 14.818], [0.822, 8.361, 11.945], [9.304, 6.249, 5.717], [7.235, 2.443, 6.135], [7.643, 9.903, 6.536], [7.726, 0.898, 5.845], [8.858, 3.459, 9.897], [2.442, 4.976, 11.9], [0.268, 4.088, 5.8], [0.856, 7.983, 5.902], [8.284, 4.841, 22.487], [9.403, 8.194, 18.912], [1.74, 3.089, 22.111], [4.246, 2.956, 16.886], [8.281, 1.342, 22.482], [0.268, 10.09, 20.725], [9.654, 8.339, 21.012], [6.924, 1.392, 18.383], [9.439, 1.452, 18.828], [0.266, 3.091, 20.724], [5.577, 8.348, 17.001], [5.84, 8.329, 14.998], [1.3, 3.345, 17.226], [2.991, 10.096, 20.528], [4.248, 8.355, 18.874], [1.74, 10.09, 22.113], [1.74, 6.588, 22.106], [6.991, 6.589, 22.114], [6.926, 10.048, 16.671], [2.912, 2.903, 18.331], [4.406, 8.341, 21.009], [3.116, 10.12, 18.418], [3.034, 8.342, 22.479], [8.109, 10.101, 18.396], [7.927, 6.542, 18.418], [6.928, 8.389, 18.576], [6.987, 3.089, 22.111], [0.631, 8.442, 15.292], [7.989, 3.165, 18.37], [10.437, 4.791, 16.809], [0.591, 1.34, 22.539], [5.337, 4.881, 14.927], [3.034, 4.839, 22.477], [9.654, 1.34, 21.012], [0.042, 1.409, 16.938], [5.843, 8.343, 22.539], [5.516, 3.088, 20.721], [4.16, 1.346, 18.938], [1.778, 1.03, 17.934], [1.182, 6.229, 17.588], [5.657, 1.371, 16.764], [2.993, 6.591, 20.523], [4.098, 6.731, 16.846], [5.519, 6.591, 20.725], [4.402, 1.339, 21.011], [0.593, 4.842, 22.537], [6.751, 3.399, 16.619], [8.242, 10.09, 20.528], [6.989, 10.09, 22.111], [9.652, 4.84, 21.012], [8.284, 8.34, 22.485], [5.31, 4.925, 16.994], [0.593, 8.337, 22.538], [2.904, 6.764, 18.4], [0.122, 8.114, 17.214], [6.722, 4.81, 18.684], [9.764, 10.022, 17.245], [9.282, 3.016, 16.725], [9.344, 4.835, 18.76], [8.241, 6.59, 20.529], [0.269, 6.589, 20.717], [5.842, 4.84, 22.536], [4.362, 10.167, 16.854], [9.218, 6.634, 16.748], [4.405, 4.839, 21.007], [5.84, 1.339, 22.538], [2.987, 3.085, 20.524], [3.033, 1.341, 22.487], [3.798, 4.834, 18.701], [8.238, 3.093, 20.527], [1.792, 8.591, 18.222], [5.52, 10.091, 20.718], [6.583, 6.54, 16.892], [6.152, 1.89, 12.007], [6.289, 1.474, 14.921], [7.046, 9.909, 14.509], [7.291, 7.933, 12.537], [9.267, 6.646, 14.47], [5.96, 6.813, 13.738], [10.489, 5.224, 14.948], [7.714, 5.521, 14.228], [6.834, 3.665, 14.598]]}, "structure_after_r2SCAN": {"cell_angstrom": [10.5, 10.5, 28.0], "elements": "O O O Si O O Si Si O O O O O O Si O O Si Si O O O Si O O Si Si Si Si O O O Si Si O O O O O O O O O Si O Si O O O O O O Si Si Si O Si O Si O Si O O Si O Si Si O O O O O O O Hf O O O Hf O O O Hf O O O O Hf Hf Hf O Hf Hf Hf O Hf Hf O Hf O Hf Hf O O O Hf Hf O O O O O Hf O O O Hf O O O Hf Hf O Hf O Hf Hf O O O O O O O O O Hf O O O O O O O O O O Sc O Sc Sc O O Sc", "tags": "0010101110110011100001100000111101010111100011001100110001111111000011002121222112111212221121211121112122122111121222122221211111122211222212121111111111", "positions_angstrom": [[1.993, 1.491, 9.055], [4.124, 2.274, 7.658], [2.278, 8.815, 12.489], [9.264, 4.665, 6.134], [8.591, 8.917, 10.275], [5.684, 2.677, 5.627], [4.794, 10.008, 9.69], [3.708, 4.092, 11.354], [8.164, 1.025, 10.367], [8.797, 4.752, 7.688], [8.02, 0.196, 12.85], [0.896, 5.774, 9.92], [2.145, 7.383, 8.118], [10.11, 0.345, 8.81], [6.423, 5.468, 10.548], [10.375, 9.396, 12.661], [3.463, 3.672, 9.827], [0.971, 0.713, 8.048], [4.201, 2.12, 6.052], [4.209, 0.537, 5.69], [8.827, 8.846, 6.144], [3.81, 2.691, 12.194], [8.682, 10.319, 9.416], [0.707, 1.694, 6.765], [6.186, 9.282, 6.123], [2.077, 8.446, 6.886], [9.853, 7.606, 6.453], [4.667, 9.713, 6.511], [4.67, 1.359, 11.784], [4.6, 7.661, 12.487], [7.726, 5.123, 11.473], [6.549, 4.59, 9.206], [0.854, 7.152, 9.083], [8.866, 3.968, 11.422], [7.365, 2.613, 7.758], [5.097, 4.993, 11.401], [4.688, 10.034, 8.1], [3.693, 9.054, 10.38], [0.493, 6.839, 12.34], [0.826, 8.322, 10.255], [4.366, 10.446, 12.563], [10.065, 7.369, 8.08], [2.804, 2.816, 5.479], [7.881, 3.848, 8.675], [4.513, 1.034, 10.199], [7.719, 1.373, 11.878], [1.689, 9.894, 7.49], [1.978, 3.761, 7.756], [10.335, 4.401, 11.872], [6.559, 7.02, 10.165], [3.549, 8.567, 6.21], [7.71, 10.076, 8.147], [3.804, 8.943, 12.019], [0.968, 5.484, 11.528], [2.926, 2.761, 8.625], [8.186, 3.61, 5.461], [1.425, 3.113, 6.371], [6.166, 9.547, 10.448], [10.21, 9.64, 14.285], [-0.014, 0.658, 14.823], [7.182, 8.348, 10.929], [8.422, 2.778, 12.436], [8.79, 8.891, 14.663], [0.864, 8.4, 11.88], [9.304, 6.249, 5.717], [7.235, 2.443, 6.135], [7.643, 9.903, 6.536], [7.726, 0.898, 5.845], [8.867, 3.466, 9.89], [2.455, 4.971, 11.903], [0.268, 4.088, 5.8], [0.856, 7.983, 5.902], [8.262, 4.878, 22.208], [9.391, 8.227, 18.64], [1.717, 3.126, 21.832], [4.226, 2.989, 16.612], [8.259, 1.379, 22.204], [0.246, 10.127, 20.447], [9.632, 8.376, 20.733], [6.923, 1.421, 18.129], [9.436, 1.513, 18.557], [0.244, 3.128, 20.445], [5.548, 8.368, 16.786], [5.804, 8.347, 14.798], [1.283, 3.385, 16.97], [2.969, 10.133, 20.249], [4.235, 8.389, 18.602], [1.718, 10.126, 21.834], [1.718, 6.625, 21.828], [6.969, 6.626, 21.836], [6.906, 10.066, 16.437], [2.904, 2.934, 18.052], [4.384, 8.378, 20.731], [3.092, 10.158, 18.139], [3.012, 8.378, 22.2], [8.103, 10.128, 18.126], [7.922, 6.573, 18.142], [6.92, 8.41, 18.332], [6.965, 3.126, 21.833], [0.68, 8.563, 15.084], [7.978, 3.199, 18.097], [10.437, 4.835, 16.542], [0.569, 1.377, 22.26], [5.333, 4.882, 14.675], [3.012, 4.876, 22.199], [9.632, 1.376, 20.733], [0.033, 1.481, 16.688], [5.821, 8.38, 22.261], [5.494, 3.125, 20.443], [4.158, 1.378, 18.658], [1.784, 1.076, 17.642], [1.165, 6.27, 17.33], [5.631, 1.39, 16.526], [2.971, 6.628, 20.245], [4.087, 6.743, 16.583], [5.496, 6.628, 20.446], [4.379, 1.376, 20.733], [0.571, 4.879, 22.258], [6.728, 3.408, 16.372], [8.22, 10.127, 20.25], [6.967, 10.127, 21.833], [9.63, 4.877, 20.733], [8.262, 8.376, 22.206], [5.299, 4.941, 16.745], [0.571, 8.374, 22.259], [2.887, 6.792, 18.125], [0.12, 8.156, 16.954], [6.706, 4.837, 18.42], [9.77, 10.075, 17.018], [9.26, 3.076, 16.442], [9.332, 4.874, 18.493], [8.219, 6.627, 20.25], [0.246, 6.626, 20.439], [5.82, 4.876, 22.258], [4.342, 10.191, 16.591], [9.21, 6.674, 16.477], [4.383, 4.876, 20.729], [5.818, 1.376, 22.259], [2.965, 3.122, 20.246], [3.011, 1.378, 22.208], [3.795, 4.862, 18.44], [8.216, 3.13, 20.249], [1.79, 8.618, 17.958], [5.498, 10.128, 20.44], [6.572, 6.562, 16.628], [6.181, 1.901, 11.957], [6.275, 1.467, 14.699], [7.034, 9.885, 14.315], [7.31, 7.939, 12.485], [9.245, 6.686, 14.239], [5.928, 6.76, 13.64], [10.525, 5.301, 14.7], [7.732, 5.496, 14.08], [6.856, 3.653, 14.36]]}, "run_times": ["melt and quench of 2 cells with the learned potential PET-MAD, 64 runs (154 atoms): 1,883 to 4,346 s each on 4 vCPUs (AMD EPYC, Intel Xeon).", "r²SCAN relaxation, 128 runs (154 atoms): 101 to 874 s each on 16 vCPUs (AMD EPYC, Intel Xeon).", "HSE06 single point, 4 runs (154 atoms): 328 to 434 s each on 16 vCPUs (AMD EPYC)."]}